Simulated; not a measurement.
{"formula": "Ba3Bi2TeO9", "space_group": "P-3c1", "property": "an insulator's quasiparticle gap, as photoemission measures it", "method": {"name": "a repeat of G₀W₀, starting from the crystal as relaxed in r²SCAN", "program": "VASP 6.6.1", "settings": {"start": "r²SCAN"}, "as_run": ["G₀W₀ was repeated only on a coarser k-mesh and with the smaller bases, with no estimate of the repeat's own error. The corrections for finer meshes and for the largest basis are our DFT code's in both results, and are unchecked."], "by_quantity": ["band gap, least direct gap: G₀W₀ from r²SCAN"], "the_first_calculation_in_general": "One step of many-body perturbation theory corrects a starting functional's band edges for screened exchange and correlation. Excitons, phonons and spin–orbit coupling, which usually lower absorption edges, are left out. Started from r²SCAN it averaged 0.1 eV above 24 simple solids' measured gaps, and started from HSE06 0.3, scattering by 0.2. From r²SCAN, shallow filled d levels left gaps too narrow, by 1.4 eV in CuCl and 0.5 in ZnO, probably partly because our basis is incomplete. Our DFT code calculates the quasiparticle levels. Our own scripts extrapolate them in plane waves and k-points, interpolate the corrections onto the crystal's denser bands, and for heavy atoms may estimate spin–orbit coupling from its effect in r²SCAN."}, "caution": "Some of these results are doubtful; see the notes after them.", "structure": {"cell": {"a": 6.212, "c": 14.819}, "sites": [["Ba", "2a", 0, 0, 0.25], ["Ba", "4d", "1/3", "2/3", 0.081], ["Bi", "4d", "1/3", "2/3", 0.3324], ["Te", "2b", 0, 0, 0], ["O", "6f", 0.4459, 0, 0.25], ["O", "12g", 0.0759, 0.2857, 0.9248]], "relaxed_in": "r²SCAN", "starting_structure": "a measured one from the Crystallography Open Database"}, "values": {"band_gap_by_G₀W₀_from_r²SCAN_in_eV": 3.6, "least_direct_gap_by_G₀W₀_from_r²SCAN_in_eV": 3.75, "excess_of_the_least_direct_gap_over_the_band_gap_by_G₀W₀_from_r²SCAN_in_eV": 0.15}, "notes_on_the_results": {"notes": ["VASP repeated G₀W₀ from r²SCAN on the ground state's structure, with its own PAW files, on 4 k-points. A band edge lies off that mesh, so the two codes are taken to differ there as they do on it. VASP also repeated the runs that extrapolate the basis, up to a cutoff of 165 eV in the screening, on a coarse mesh. The corrections for finer meshes and higher cutoffs are our DFT code's.", "Band gap by G₀W₀: 3.60 eV with VASP's runs in place of those of our DFT code, against 3.60 from our DFT code alone. The least direct gap is 3.75 eV, against 3.75.", "G₀W₀ was repeated only on a coarser k-mesh and with the smaller bases, with no estimate of the repeat's own error. The corrections for finer meshes and for the largest basis are our DFT code's in both results, and are unchecked."]}, "run_times": {"this_calculation": ["VASP, G₀W₀@r²SCAN quasiparticle energies with their ground state, 2 runs (30 atoms, 4 k-points): 21 min (1,360 bands, 105 eV screening cutoff) and 25 min (1,280 bands, 100 eV screening cutoff) on 16 vCPUs (AMD EPYC).", "VASP, G₀W₀@r²SCAN quasiparticle energies with their ground state (30 atoms, 4 k-points, 2,520 bands, 165 eV screening cutoff): 77 min on 60 vCPUs (AMD EPYC).", "Together these used 89 vCPU-hours."]}}